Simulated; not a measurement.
{"formula": "C17H13N3O2S", "space_group": "P-1", "property": "spin–orbit splittings at the band edges", "method": {"name": "r²SCAN with spin–orbit coupling", "program": "dft", "known_error": "In our tests on 11 semiconductors with no atom heavier than tellurium, r²SCAN's split-off energies were typically 5% under the measured ones (in Carrier and Wei, arXiv:cond-mat/0403409), while its gaps are usually too narrow, and its spin splittings have had only one test against measurement (Sakano et al., arXiv:1205.3005)."}, "notes": ["The bands, and so the gap, were made self-consistent with spin–orbit coupling, with no atom moved.", "The crystal has an inversion, which with time reversal keeps every level twofold, so no band's spins are split.", "Coordinates of k are in the reciprocal axes of the conventional cell.", "The remaining notes are on the crystal's structure and ground state.", "In a crystal of molecules, the gap in r²SCAN+rVV10 was typically 35 to 45% narrower than by G₀W₀ in our tests."], "values": {"r²SCAN_gap_without_the_coupling_eV": 2.54, "r²SCAN_gap_with_the_coupling_eV": 2.54, "valence_top_at": "near k = (0.46, −0.17, 0.25)", "conduction_bottom_at": "zone-boundary point k = (0, 0.5, 0)", "valence_spin_splitting_meV": 0, "valence_spin_splitting_coefficient_α_eV_Å": 0, "conduction_spin_splitting_meV": 0, "conduction_spin_splitting_coefficient_α_eV_Å": 0}, "structure": {"cell": {"a": 4.215, "b": 10.375, "c": 16.237, "alpha": 87.94, "beta": 92.41, "gamma": 81.44}, "sites": [["C", "2i", 0.0392, 0.3203, 0.285], ["C", "2i", 0.0376, 0.772, 0.1167], ["C", "2i", 0.0281, 0.7681, 0.7735], ["C", "2i", 0.0632, 0.2473, 0.1459], ["C", "2i", 0.0792, 0.6863, 0.63], ["C", "2i", 0.2032, 0.4225, 0.2627], ["C", "2i", 0.2238, 0.3499, 0.124], ["C", "2i", 0.2565, 0.1476, 0.7774], ["C", "2i", 0.2829, 0.035, 0.9081], ["C", "2i", 0.2957, 0.4383, 0.1823], ["C", "2i", 0.288, 0.2824, 0.6477], ["C", "2i", 0.3522, 0.919, 0.4236], ["C", "2i", 0.3602, 0.1632, 0.6922], ["C", "2i", 0.3884, 0.0407, 0.8285], ["C", "2i", 0.4026, 0.2948, 0.5693], ["C", "2i", 0.4563, 0.9399, 0.3453], ["C", "2i", 0.477, 0.5468, 0.1599], ["H", "2i", 0.0082, 0.1807, 0.0992], ["H", "2i", 0.1594, 0.8461, 0.7558], ["H", "2i", 0.1461, 0.3653, 0.6735], ["H", "2i", 0.2586, 0.4892, 0.3093], ["H", "2i", 0.2085, 0.9977, 0.4536], ["H", "2i", 0.2782, 0.7926, 0.5523], ["H", "2i", 0.2911, 0.362, 0.0608], ["H", "2i", 0.2847, 0.4922, 0.8599], ["H", "2i", 0.35, 0.3864, 0.5337], ["H", "2i", 0.3707, 0.9523, 0.9501], ["H", "2i", 0.3955, 0.0362, 0.316], ["H", "2i", 0.5062, 0.6078, 0.212], ["H", "2i", 0.431, 0.0352, 0.1915], ["O", "2i", 0.0849, 0.5955, 0.5841], ["O", "2i", 0.1822, 0.7974, 0.6106], ["N", "2i", 0.0382, 0.2421, 0.8052], ["N", "2i", 0.0714, 0.1284, 0.9371], ["N", "2i", 0.4202, 0.8044, 0.4657], ["S", "2i", 0.3108, 0.653, 0.0726]], "relaxed_in": "r²SCAN+rVV10", "starting_structure": "a measured one from the Crystallography Open Database"}, "ground_state": {"method": "r²SCAN+rVV10", "program": "dft", "energy_above_hull_meV_per_atom": 221, "magnetic_order": "none"}, "notes_on_the_results": {"notes": ["Without the coupling, neither edge is a threefold level that lies clear of the other bands, so no split-off energy is given.", "The remaining notes are on the crystal's structure and ground state.", "Its volume ends 6% smaller than in the measured structure from which it began. The calculation leaves out thermal and zero-point expansion."]}, "run_times": {"this_property": ["r²SCAN single point, 2 runs (72 atoms): 6 s (16 k-points) and 16 s (64 k-points) on 16 vCPUs (AMD EPYC).", "r²SCAN single point with band energies, 2 runs (72 atoms, 16 k-points): 17 s (bands at 56 k-points) and 18 s (bands at 37 k-points) on 16 vCPUs (AMD EPYC).", "r²SCAN+SOC single point with band energies (72 atoms, 16 k-points, with a search for the band edges over many further k-points): 21 s on 16 vCPUs (AMD EPYC).", "Together these used 21 vCPU-minutes."]}}